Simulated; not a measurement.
{"formula": "Mg2Al3CrS8", "space_group": "R-3m", "property": "altermagnetism and spin splitting", "method": {"name": "r²SCAN", "program": "dft", "known_error": "Its classing of a given order agreed with a second analysis for all 137 antiferromagnets in our tests, so it is as sure as the calculated order and structure."}, "notes": ["These values belong to the calculated collinear order, which may well not be the real one, and another order would have others.", "The remaining notes are on the crystal's structure and ground state.", "r²SCAN can choose the wrong magnetic order, or give one to a crystal that really has none."], "caution": "The crystal's structure or ground state is in some doubt; see the notes after the results.", "structure": {"cell": {"a": 7.184, "c": 17.699}, "sites": [["Mg", "6c", 0, 0, 0.3742], ["Al", "9d", 0.5, 0, 0.5], ["Cr", "3a", 0, 0, 0], ["S", "6c", 0, 0, 0.238], ["S", "18h", 0.1507, 0.8493, 0.0876]], "relaxed_in": "r²SCAN", "starting_structure": "a calculated one from the Materials Project"}, "values": {"is_altermagnet": false, "largest_spin_moment_within_a_sphere_μB": 2.77}, "ground_state": {"method": "r²SCAN", "program": "dft", "energy_above_hull_meV_per_atom": 12, "magnetic_order": "antiferromagnetic"}, "notes_on_the_results": {"notes": ["In the calculated order, spins are parallel out to 7.18 Å, and opposed in all of the Cr–Cr pairs at 7.21 Å and in all at 10.18 Å. The real crystal's pattern can be another.", "It isn't an altermagnet, since a translation takes one spin's atoms to the other's, which makes the two spins' bands the same at every k-point. None of the orders that were searched is one.", "The remaining notes are on the crystal's structure and ground state.", "Without a U, the gap in r²SCAN of a compound with moments on an open d shell can be several times too narrow."]}}